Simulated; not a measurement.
{"formula": "KYS2", "space_group": "R-3m", "property": "Seebeck coefficient against doping and temperature", "of": {"carriers": "holes"}, "method": {"name": "Boltzmann equation at a constant relaxation time, on HSE06's bands with spin–orbit coupling, as our own script fitted them to its levels and r²SCAN's", "program": "The DFT code and BoltzTraP2 26.3.1", "known_error": "In our only tests with gaps over 1 eV in r²SCAN, on three oxides and TiCoSb, whose gaps reach 2.2 eV, it fell short of all 14 measured coefficients, typically by a third."}, "notes": ["BoltzTraP2 interpolated the bands from 231 k-points that symmetry leaves distinct, and misses further points near the edges by about 1 meV.", "Each mass is that of one parabolic band with as many holes and the same conductivity or Seebeck coefficient.", "The values without an axis are for grains of all orientations side by side.", "While one sign of carrier conducts, the coefficient depends on how the relaxation time changes with energy, and not on its length. The second set of values has scattering in proportion to the density of states, which in doped crystals missed measurements by more, nearly always falling short, and sometimes had the wrong sign.", "Doping only moves the Fermi level in the static crystal's bands, which is crude at 10²¹ per cm³. Phonon drag and polarons are left out, and whether the crystal can be so doped or so heated isn't calculated.", "The remaining notes are on the crystal's structure and ground state.", "The gap in r²SCAN+rVV10 is typically 20 to 30% too narrow, by our tests."], "caution": "Some of these results are doubtful; see the notes after them.", "structure": {"cell": {"a": 4.025, "c": 21.805}, "sites": [["K", "3a", 0, 0, 0], ["Y", "3b", 0, 0, 0.5], ["S", "6c", 0, 0, 0.2348]], "relaxed_in": "r²SCAN+rVV10", "starting_structure": "a measured one from the Crystallography Open Database"}, "values": {"net_doping_per_cm3": [1e+18, 1e+19, 1e+20, 1e+21], "seebeck_coefficient_microvolt_per_K": {"300 K": [508, 316, 162, 48], "600 K": [640, 442, 255, 104], "900 K": [713, 516, 322, 156]}, "seebeck_coefficient_with_scattering_by_density_of_states_microvolt_per_K": {"300 K": [411, 220, 75, 10], "600 K": [536, 340, 161, 34], "900 K": [611, 413, 223, 68]}, "seebeck_coefficient_by_axis_microvolt_per_K": {"a": {"300 K": [510, 318, 164, 46], "600 K": [640, 443, 255, 100], "900 K": [711, 513, 319, 152]}, "c": {"300 K": [494, 300, 131, 80], "600 K": [629, 432, 251, 172], "900 K": [742, 544, 355, 208]}}, "conductivity_over_relaxation_time_1e18_per_ohm_m_s": {"300 K": [0.032, 0.31, 2.8, 21], "600 K": [0.025, 0.25, 2.4, 19], "900 K": [0.021, 0.21, 2.0, 17]}, "conductivity_over_relaxation_time_by_axis_1e18_per_ohm_m_s": {"a": {"300 K": [0.043, 0.43, 3.8, 31], "600 K": [0.035, 0.35, 3.4, 27], "900 K": [0.029, 0.29, 2.8, 23]}, "c": {"300 K": [0.0079, 0.077, 0.64, 2.8], "600 K": [0.0054, 0.053, 0.49, 3.8], "900 K": [0.0046, 0.046, 0.45, 4.3]}}, "fermi_level_below_the_valence_band_top_eV": {"300 K": [-0.08, -0.02, 0.06, 0.21], "600 K": [-0.24, -0.12, 0.01, 0.19], "900 K": [-0.43, -0.25, -0.07, 0.16]}, "conductivity_mass_in_electron_masses": {"300 K": [0.89, 0.91, 1.0, 1.3], "600 K": [1.1, 1.1, 1.2, 1.5], "900 K": [1.3, 1.3, 1.4, 1.7]}, "seebeck_mass_in_electron_masses": {"300 K": [1.1, 1.2, 1.5, 1.6], "600 K": [1.6, 1.6, 1.6, 1.9], "900 K": [1.8, 1.8, 1.9, 2.2]}, "highest_power_factor_over_relaxation_time_1e10_W_per_m_K2_s": {"300 K": 8.7, "600 K": 22, "900 K": 42}, "doping_at_that_power_factor_per_cm3": {"300 K": 3e+20, "600 K": 5e+20, "900 K": 1e+21}, "seebeck_coefficient_at_that_power_factor_microvolt_per_K": {"300 K": 111, "600 K": 143, "900 K": 156}, "gap_of_these_bands_eV": 3.24}, "ground_state": {"method": "r²SCAN+rVV10", "program": "dft", "energy_above_hull_meV_per_atom": 0, "magnetic_order": "none"}, "notes_on_the_results": {"notes": ["The bands are r²SCAN's, corrected by a fit to HSE06's own levels at 58 k-points. Near the edges the fit misses a point that is left out of it by about 1 meV, on average.", "The bands have a gap of 3.24 eV, against a gap of 2.67 eV in r²SCAN with spin–orbit coupling.", "Within 0.3 eV of their top, the valence bands have maxima at Γ (one valley) and at Γ (one valley, 0.07 eV lower).", "The highest power factor is sought among the dopings of 10¹⁷ to 10²¹ per cm³ that give the coefficient the carriers' own sign, and leave the Fermi level within 0.5 eV of the gap. At 900 K it is still rising at one of those limits."]}, "run_times": {"this_property": ["r²SCAN single point, 2 runs (4 atoms): 3 s (108 k-points) and 5 s (400 k-points) on 4 vCPUs (AMD EPYC).", "r²SCAN single point with band energies, 2 runs (4 atoms, 108 k-points): 5 s (bands at 8 k-points) and 6 s (bands at 68 k-points) on 4 vCPUs (AMD EPYC).", "r²SCAN+SOC single point with band energies, 2 runs (4 atoms, 108 k-points): 6 s (bands at 10 k-points) and 16 s (bands at 50 k-points) on 4 vCPUs.", "r²SCAN+SOC single point with band energies, 2 runs (4 atoms, 108 k-points): 6 s (bands at 88 k-points) and 8 s (bands at 133 k-points) on 16 vCPUs (AMD EPYC).", "Gaussian-process model of a hybrid's correction to the bands, 3 runs: 2 s each on 4 vCPUs (AMD EPYC), summing to 6 s.", "HSE06+SOC single point with band energies, 2 runs (4 atoms, 50 k-points, light settings): 30 s (bands at 20 k-points) and 33 s (bands at 28 k-points) on 16 vCPUs (AMD EPYC).", "BoltzTraP2, band interpolation and Boltzmann transport (4 atoms, 4 bands, 231 irreducible k-points): 6 s on 4 vCPUs (AMD EPYC).", "BoltzTraP2, band interpolation and search for valleys (4 atoms, 4 bands, 231 irreducible k-points): 4 s on 4 vCPUs (AMD EPYC).", "Together these used 24 vCPU-minutes."]}}